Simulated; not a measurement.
{"formula": "MgHgCd2S4", "space_group": "I-42m", "property": "electric field gradients and quadrupole couplings", "method": {"name": "r²SCAN+rVV10", "program": "dft", "known_error": "These runs use's own PAW data, which differ from the ground state's."}, "notes": ["The gradients are for atoms at rest. Vzz is the tensor's principal value of largest size. A coupling is the size of eQVzz/h, for the isotope's tabulated quadrupole moment Q (Stone, IAEA, INDC(NDS)-0833, 2021).", "Spin–orbit coupling is left out, which can move the gradients at and beside Hg. In our tests it moved some heavy elements' by next to nothing, and Bi's in Bi₂Se₃ by over half.", "We haven't compared a gradient at Hg with measurement, so the known error doesn't cover it.", "The remaining notes are on the crystal's structure and ground state.", "The gap in r²SCAN+rVV10 is typically 20 to 30% too narrow, by our tests."], "caution": "Some of these results are doubtful; see the notes after them.", "values": {"sites": {"Mg": {"Vzz_1e21_V_per_m2": -0.113, "asymmetry": 0.0, "isotope": "25Mg", "quadrupole_coupling_size_MHz": 0.546, "highest_NQR_line_MHz": 0.164}, "Hg": {"Vzz_1e21_V_per_m2": 2.96, "asymmetry": 0.0, "Vzz_axis": "along c", "isotope": "201Hg", "quadrupole_coupling_size_MHz": 27.7, "highest_NQR_line_MHz": 13.8}, "Cd": {"Vzz_1e21_V_per_m2": -0.63, "asymmetry": 0.0}, "S": {"Vzz_1e21_V_per_m2": -4.11, "asymmetry": 0.95, "isotope": "33S", "quadrupole_coupling_size_MHz": 6.9, "highest_NQR_line_MHz": 3.93}}}, "structure": {"cell": {"a": 5.8, "c": 11.644}, "sites": [["Mg", "2a", 0, 0, 0], ["Hg", "2b", 0, 0, 0.5], ["Cd", "4d", 0, 0.5, 0.25], ["S", "8i", 0.2409, 0.2409, 0.1227]], "relaxed_in": "r²SCAN+rVV10", "starting_structure": "a calculated one from the Alexandria database"}, "ground_state": {"method": "r²SCAN+rVV10", "program": "dft", "energy_above_hull_meV_per_atom": 29, "magnetic_order": "none"}, "notes_on_the_results": {"notes": ["Where the asymmetry is near 1, Vzz's sign and axis say little."]}, "run_times": {"this_property": ["r²SCAN+rVV10 single point with electric field gradients (8 atoms, 200 k-points): 30 s on 4 vCPUs (Intel Xeon)."]}}